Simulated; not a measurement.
{"material": "A free film of polar orthorhombic (Pca2₁) HfO2 with (001) faces, 6 layers of cations thick, at its crystal's own lattice, with 3 × (H2O taken up) on each face of the cell, with 1 × (H⁺ taken off on the polarisation's positive face and H⁺ added on its negative one) in the cell", "series": ["A free film of polar orthorhombic (Pca2₁) HfO2 with (001) faces, 6 layers of cations thick, at its crystal's own lattice, with n × (H2O taken up) on each face of the cell, with 1 × (H⁺ taken off on the polarisation's positive face and H⁺ added on its negative one) in the cell. What changes is the number n.", "A free film of polar orthorhombic (Pca2₁) HfO2 with (001) faces, 6 layers of cations thick, at its crystal's own lattice, with 3 × (H2O taken up) on each face of the cell. What changes is what cancels the polarisation's bound charge.", "A free film of a compound in the phase polar orthorhombic (Pca2₁) with (001) faces, 6 layers of cations thick, at its crystal's own lattice, with 3 × (H2O taken up) on each face of the cell, with 1 × (H⁺ taken off on the polarisation's positive face and H⁺ added on its negative one) in the cell. What changes is the compound."], "method": "Plane-wave PAW DFT in VASP 6.6.1, with static nuclei and a 600 eV cutoff, on a neutral periodic film of Hf12O30H12 with 14 Å of vacuum and a dipole correction. It was cut from the crystal's r²SCAN+rVV10 structure (indexed on a cell of 5.225, 5.015 and 5.038 Å at 90.0°, 90.0° and 90.0°), with a face of 5.015 × 5.225 Å at 90.0°. Energies are on a 2×2 k-mesh that is shifted off Γ. Levels are on a 2×2 one with Γ, which can miss a band's edge, and so are HSE06's energies, as differences from r²SCAN+rVV10's. One-shot HSE06 is HSE06's energy and levels on r²SCAN+rVV10's orbitals, without self-consistency. There is no vibrational energy, substrate or electrode. The learned potential PET-MAD, with an electrostatic term of ours, relaxed 1266 arrangements of a face on 1 cut of the crystal, with the inside held, and then 48 whole films. With its steps, r²SCAN+rVV10 relaxed 3 structures, and this is the lowest that keeps the phase. The others ended +0.00 and +0.01 eV from it. No larger cell was searched, and no other phase unless the film fell into it. Every atom was free, with no symmetry. The other functionals' values are single points on that structure and on its crystal's. By our own marks, a film keeps its phase if at most a twentieth of its middle layers' bonds break, as few are new, and as vectors they lie within 0.35 Å of the crystal's on average. A bond that moves by over 1.2 Å counts as broken.", "known_errors": ["We have no measured energy for this sort of ending.", "The crystals' ionisation energies in HSE06, one-shot or self-consistent, against 9 from photoemission on oxides and GaN: 7% off on average (our mark is 10%), and 3 are too large in size; the changes between them are 71% off (mark 50%), and 24 of 27 go the right way. This missed our marks.", "A search with twice the effort, from another seed, found a lower form, by over 0.02 J/m², in 3 of 34 films with an ending or moved ions that keep their phase. The largest gain was 0.09 J/m², or 8% of their mean surface energy.", "The records give the forms so found, but a film with no such start may have missed as much.", "With hydrogen on the faces, the levels depend on which of several nearly tied arrangements is lowest. In 33 of our first 94 watered films with several forms, those within 0.1 eV of each other differed by over 0.5 eV in the vacuum's step, and by up to 1.9 eV, or 30% of an ionisation energy.", "In PBEsol, Quantum ESPRESSO's energies for each area differ from VASP's by 1.1% on average, in 82 of our bare films.", "On average over the 348 of our bare HfO2 films that had both, one-shot HSE06 differs from self-consistent HSE06 by 0.3% in the energy for each area, +0.05 eV (+0.6%) in the ionisation energy and +0.13 eV (+2.5%) in the gap.", "Another code, our DFT code, with its own PAW files, puts the polar, antipolar and tetragonal crystals' r²SCAN+rVV10 energies over the monoclinic's within 2.1 meV per cation of VASP's, and within 3.5%."], "doubts": ["Some of these results are doubtful; see the notes after them."], "thickness_at_the_crystal's_density_nm": 1.51, "r²SCAN+rVV10_phase": "Of the 42 bonds that its middle has as cut, it has broken 0, and it has made 0 new. As vectors they lie 0.03 Å from the crystal's. The coordination there is 6.8. So it keeps its phase.", "energies": {"about": "The film's energy over that of its crystal and the gases, for the area of its two faces, so it's their mean. The cell takes up 6 H2O, as free molecules at 0 K.", "surface_energy_J_per_m2": {"r²SCAN+rVV10": -0.576, "r²SCAN": -0.561, "PBEsol": -0.659, "LDA": -1.141, "one-shot HSE06": -0.369, "HSE06": -0.377}, "the_compound's_usual_phase": "monoclinic (P2₁/c)", "the_film's_energy_over_that_phase's_crystal_and_the_gases_meV_per_cation": {"r²SCAN+rVV10": -112.2, "r²SCAN": -91.1, "PBEsol": -119.6, "LDA": -262.4, "one-shot HSE06": -28.8, "HSE06": -30.4}, "its_own_crystal's_part_of_that_meV_per_cation": {"r²SCAN+rVV10": 44.8, "r²SCAN": 61.7, "PBEsol": 60.0, "LDA": 48.6, "one-shot HSE06": 71.9, "HSE06": 72.4}, "coverage": "11.45 × (H2O taken up) per nm²", "energy_of_the_change_from_the_bare_film_eV": {"for": "the whole cell", "r²SCAN+rVV10": -8.067, "r²SCAN": -6.967, "PBEsol": -7.053, "LDA": -9.656, "one-shot HSE06": -5.73, "HSE06": -5.735, "methods_agree_on_the_sign": "yes"}}, "r²SCAN+rVV10_stress": {"about": "The film's stress beyond its crystal's, as the mean of its two faces. It's positive where a face would shrink, and x is along the cell's first axis.", "surface_stress_N_per_m": {"xx": -0.12, "yy": -1.61, "xy": 0.48}}, "r²SCAN+rVV10_polarisation": {"the_crystal's_bound_charge_by_formal_charges": "0.91 e on each face of the cell (56 μC/cm²), positive on the bottom", "opposite_charge_of_the_moved_ions_e": 1, "cations'_mean_shift_against_the_anions_along_x_y_and_the_normal_A": {"in_the_crystal": [0.0, 0.0, -0.287], "in_the_film's_middle": [0.001, -0.001, -0.313]}, "about_that_shift": "The film's is the crystal's, plus the mean change in each middle cation's offset from the centre of the 8 anions that are its nearest in the unstrained crystal.", "that_shift_in_the_middle_along_the_crystal's_as_percent_of_it": 109}, "levels_eV": {"the_top's_vacuum_over_the_bottom's": {"r²SCAN+rVV10": -1.11, "r²SCAN": -1.11, "PBEsol": -1.07, "LDA": -1.08, "HSE06": -1.24}, "about_the_edges": "Against the vacuum beside each face. The film's own edges are its last filled and first empty levels, wherever in the film they lie. The crystal's edges are those of the bulk, placed by the mean potential at the middle layers' cations, so they leave out surface states and confinement.", "the_film's_own_edges": {"r²SCAN+rVV10": {"top": {"ionisation_energy": 5.26, "electron_affinity": 0.49}, "bottom": {"ionisation_energy": 6.38, "electron_affinity": 1.62}, "gap": 4.77}, "one-shot HSE06": {"top": {"ionisation_energy": 6.02, "electron_affinity": 0.59}, "bottom": {"ionisation_energy": 7.14, "electron_affinity": 1.71}, "gap": 5.43}, "HSE06": {"top": {"ionisation_energy": 5.91, "electron_affinity": 0.64}, "bottom": {"ionisation_energy": 7.15, "electron_affinity": 1.89}, "gap": 5.27}}, "the_crystal's_edges": {"r²SCAN+rVV10": {"top": {"ionisation_energy": 5.27, "electron_affinity": 0.27}, "bottom": {"ionisation_energy": 6.39, "electron_affinity": 1.39}, "gap": 5.01}, "one-shot HSE06": {"top": {"ionisation_energy": 6.03, "electron_affinity": -0.24}, "bottom": {"ionisation_energy": 7.15, "electron_affinity": 0.88}, "gap": 6.27}, "HSE06": {"top": {"ionisation_energy": 5.96, "electron_affinity": -0.22}, "bottom": {"ionisation_energy": 7.2, "electron_affinity": 1.03}, "gap": 6.18}}}, "r²SCAN+rVV10_structure": {"about": "Coordinations are Hoppe's effective ones, with their weighted bond lengths. An anion's charge is Bader's, with its hydrogens'. A face's anions are those down to 1.2 Å under its outer layer of cations.", "space_group_within_0.05_A": "P1", "its_cut_leaves_two_like_faces": false, "the_crystal": {"coordination": 6.8, "bond_A": 2.131, "bader_charge_e": 2.66, "anions": ["4 O on 3 cations at 2.10 Å, -1.32 e", "4 O on 4 cations at 2.17 Å, -1.34 e"]}, "layers_of_cations_from_the_top": {"coordination": [6.9, 6.8, 6.8, 6.8, 6.8, 6.7], "bond_A": [2.126, 2.132, 2.131, 2.132, 2.133, 2.127], "bader_charge_e": [2.67, 2.66, 2.66, 2.66, 2.66, 2.66]}, "spacings_between_them_A": [2.5, 2.52, 2.514, 2.506, 2.514], "their_changes_from_the_crystal's_percent": [-0.8, 0.0, -0.2, -0.5, -0.2], "each_face's_anions_and_any_foreign_ones_inside": {"top": ["2 O on 3 cations at 2.10 Å, -1.32 e", "1 OH on 1 cation at 2.14 Å, -0.68 e", "2 OH on 2 cations at 2.15 Å, -0.67 e", "1 OH2 on 0 cations, -0.02 e", "1 OH2 on 1 cation at 2.23 Å, -0.02 e"], "bottom": ["1 O on 2 cations at 2.01 Å, -1.29 e", "3 OH on 2 cations at 2.17 Å, -0.68 e", "1 OH2 on 0 cations, -0.01 e"]}, "cell_A": [[5.015, 0.0, 0.0], [0.0, 5.225, 0.0], [0.0, 0.0, 35.2]], "fractional_positions": {"H": "0.3710 0.4527 0.8018; 0.2491 0.5308 0.7623; 0.5160 0.7835 0.7340; 0.5044 0.3076 0.7339; 0.0062 0.8638 0.7282; 0.8813 0.5196 0.7240; 0.1405 0.1333 0.7210; 0.7964 0.9886 0.2875; 0.2867 0.3995 0.2796; 0.5444 0.7886 0.2525; 0.4551 0.1316 0.2323; 0.3224 0.9924 0.1982", "O": "0.4184 0.5128 0.7769; 0.9638 0.0563 0.7249; 0.0604 0.5867 0.7246; 0.4651 0.2599 0.7078; 0.5387 0.7629 0.7071; 0.9287 0.3618 0.6536; 0.0677 0.8620 0.6522; 0.4533 0.2394 0.6371; 0.5436 0.7402 0.6369; 0.9234 0.1303 0.5820; 0.0739 0.6293 0.5817; 0.4576 0.2641 0.5655; 0.5411 0.7634 0.5654; 0.9229 0.3711 0.5109; 0.0748 0.8705 0.5107; 0.4562 0.2362 0.4937; 0.5416 0.7368 0.4937; 0.9215 0.1270 0.4401; 0.0772 0.6258 0.4396; 0.4564 0.2617 0.4222; 0.5435 0.7604 0.4220; 0.0865 0.8788 0.3702; 0.9202 0.3735 0.3690; 0.4603 0.2362 0.3505; 0.5500 0.7386 0.3501; 0.0825 0.6246 0.3027; 0.9173 0.1213 0.2985; 0.5744 0.7746 0.2800; 0.4293 0.2690 0.2785; 0.4842 0.9989 0.2128", "Hf": "0.2700 0.5362 0.6721; 0.7255 0.0326 0.6713; 0.7334 0.4670 0.6008; 0.2643 0.9665 0.6006; 0.7307 0.0331 0.5291; 0.2677 0.5326 0.5291; 0.7313 0.4665 0.4578; 0.2679 0.9650 0.4576; 0.7348 0.0341 0.3869; 0.2677 0.5320 0.3860; 0.2755 0.9547 0.3155; 0.7319 0.4660 0.3147"}}, "notes_on_the_results": {"doubts": ["The first empty level of the film lies so near the vacuum's that it may be a state of the vacuum.", "Some of its molecules are on no cation, and can turn at little cost, so its levels and the vacuum's step are those of just one of many nearly tied arrangements.", "The bare film leaves this phase, so the energy of the change from it includes that, and is only rough. "]}, "run_times": ["a crystal's r²SCAN+rVV10 relaxation in VASP, with steps from PET-MAD (12 atoms): 430 s on 8 vCPUs (AMD EPYC).", "a search of the faces with the learned potential PET-MAD, 5 runs (36 to 54 atoms): 380 to 823 s each on 16 vCPUs (AMD EPYC, Intel Xeon).", "a film's r²SCAN+rVV10 relaxation in VASP, with steps from PET-MAD, 13 runs (36 to 54 atoms): 500 to 2,202 s each on 16 vCPUs (AMD EPYC, Intel Xeon).", "relaxations with the learned potential PET-MAD, 2 runs (36 to 54 atoms): 44 to 85 s each on 8 vCPUs (AMD EPYC, Intel Xeon).", "a film's single points in VASP, in r²SCAN+rVV10, r²SCAN, PBEsol and the LDA, with Bader's charges by critic2, 2 runs (36 to 54 atoms): 592 to 800 s each on 16 vCPUs (AMD EPYC).", "a film's one-shot HSE06 single point in VASP, after one in r²SCAN+rVV10, 2 runs (36 to 54 atoms): 302 to 631 s each on 16 vCPUs (AMD EPYC).", "a film's HSE06 single point in VASP, after one in r²SCAN+rVV10, 2 runs (36 to 54 atoms): 1,267 to 2,239 s each on 32 vCPUs (AMD EPYC).", "a crystal's single points in VASP, in r²SCAN+rVV10, r²SCAN, PBEsol and the LDA, with Bader's charges by critic2, 2 runs (12 atoms): 144 to 257 s each on 8 vCPUs (AMD EPYC).", "a crystal's one-shot HSE06 single point in VASP, after one in r²SCAN+rVV10, 3 runs (12 atoms): 109 to 135 s each on 8 vCPUs (AMD EPYC).", "a crystal's HSE06 single point in VASP, after one in r²SCAN+rVV10 (12 atoms): 427 s on 16 vCPUs (AMD EPYC).", "a crystal's HSE06 single point in VASP, after one in r²SCAN+rVV10, 2 runs (12 atoms): 583 to 599 s each on 32 vCPUs (AMD EPYC).", "a crystal's r²SCAN+rVV10 relaxation in VASP, with steps from PET-MAD (12 atoms): 473 s on 16 vCPUs (AMD EPYC).", "a crystal's single points in VASP, in r²SCAN+rVV10, r²SCAN, PBEsol and the LDA, with Bader's charges by critic2 (12 atoms): 176 s on 16 vCPUs (AMD EPYC).", "a film's relaxation in VASP, with steps from PET-MAD, with no result: 3,354 s on 16 vCPUs (Intel Xeon).", "a molecule's r²SCAN+rVV10 relaxation in VASP, and its single points in the other functionals (3 atoms): 457 s on 16 vCPUs (AMD EPYC)."]}